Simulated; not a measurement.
{"formula": "LaCrGe3", "space_group": "P6_3/mmc", "property": "relaxed structure and formation energy", "method": {"name": "r²SCAN", "program": "dft", "known_error": "On magnetic metals in our tests, it missed measured formation enthalpies by 0.08 eV per atom and volumes by 2% on average."}, "notes": ["A learned potential took the relaxation's first steps, and DFT finished it. No distortion of lower symmetry was looked for, except any that an order of spins or orbitals brings, so the crystal may be unstable against one.", "The hull is built from a list of measured and predicted phases of these elements, in the same method. Most of those were relaxed by a learned potential and then loosely by DFT, which in a few left the potential's cell as it was.", "In our tests the cohesive energies of 22 transition metals missed by 0.4 eV per atom on average, and a compound carries its elements' errors in proportion.", "The states at the Fermi level are averaged over about 0.1 eV.", "Our list of phases has no other structure of this formula, so none was compared.", "r²SCAN puts the magnetic metals Cr, Fe and Co too low in energy beside many of their compounds, so one that has been made can seem unstable, most of all where that element is among its competing phases. In our tests, the formation energies of CoSb, Co₂P, Zr₂Co, HfCo₂, FeGe, FeSi and Cr₃Si lay about 0.1 to 0.2 eV per atom above measured ones, but those of Pt's alloys with Cr or Fe (CrPt₃, FePt, FePt₃ and Fe₃Pt) lay about as far below.", "r²SCAN can give a metal moments that are too large, or that the real one lacks, and can choose the wrong order."], "caution": "Some of these results are doubtful; see the notes after them.", "values": {"formation_energy_eV_per_atom": -0.496, "energy_above_hull_meV_per_atom": 4, "cohesive_energy_eV_per_atom": 4.31, "band_gap_eV": 0.0, "states_at_fermi_level_per_eV_per_atom": 0.27, "unenhanced_sommerfeld_coefficient_mJ_per_K2_per_mol_of_atoms": 0.63, "density_g_per_cm3": 6.85, "volume_Å3_per_atom": 19.83, "magnetic_order": "antiferromagnetic", "kind_of_order_is_decided_in_this_method": true, "net_moment_μB_per_formula_unit": 0.0, "dimensions_of_bonding": 3, "is_polar": false, "nearest_neighbours_Å": {"Ge–Ge": 2.56, "Cr–Ge": 2.58, "La–Ge": 3.12}, "neighbours": {"La": "12 Ge (6 at 3.12 and 6 at 3.33 Å) [distorted anticuboctahedron]", "Cr": "6 Ge at 2.58 Å and 2 Cr at 2.98 Å", "Ge": "2 Ge at 2.56 Å, 2 Cr at 2.58 Å and 4 La (2 at 3.12 and 2 at 3.33 Å)"}, "shortest_distances_of_other_pairs_Å": {"La–Cr": 3.88}, "lowest_mixture_of_other_formulas": [{"formula": "LaCr2Ge2", "space_group": "I4/mmm", "share_of_atoms": 0.5, "formation_energy_eV_per_atom": -0.541, "structure_is_by_analogy": true}, {"formula": "La6Ge11", "space_group": "P2_1/c", "share_of_atoms": 0.283, "formation_energy_eV_per_atom": -0.808, "structure_is_from": "the Materials Project"}, {"formula": "Ge", "share_of_atoms": 0.217}], "energy_above_that_mixture_meV_per_atom": 4}, "measured": ["Measured at 295 K: a = 6.200 Å and c = 5.766 Å (Bie et al., Chemistry of Materials, 2007; COD 4002001). The relaxed volume is 3.3% larger. In the measured cell, the relaxed fractional coordinates put every atom within 0.03 Å of its measured place.", "The measured magnetic order is ferromagnetic, at 5 K, by neutron diffraction, on a powder (Bosch-Santos et al., arXiv:2109.07366, 2021).", "The measured net moment is about 1.25 μB per formula unit, along c, at 2 K, from magnetisation extrapolated to zero field, on a single crystal (Lin et al., arXiv:1305.7258, 2013).", "The measured ordered moment of its Cr atoms is 1.22 μB, by neutron diffraction (quoted by Rana et al., arXiv:1906.00249, 2019).", "The measured Curie temperature is about 86 K, by magnetisation measurements, on a single crystal (Xu et al., arXiv:2303.02062, 2023).", "The measured direction of the moments is along c, at 5 K, by neutron diffraction, on a powder (Bosch-Santos et al., arXiv:2109.07366, 2021).", "The measured Weiss temperature is 91.7 K, from the magnetic susceptibility, on a single crystal (Lin et al., arXiv:1305.7258, 2013).", "The measured resistivity is 141 μΩ cm, along c, at 300 K, by a four-probe measurement, on single crystals (Krenkel et al., arXiv:2405.04429, 2024).", "The measured anomalous Hall conductivity is 1160 S/cm, in size, with the magnetisation along c, the easy axis, at 2 K, from the Hall and longitudinal resistivities, on a single crystal (Sariket et al., arXiv:2508.21508, 2025).", "A real order can be non-collinear, or repeat over a longer distance than any of the few arrangements that are calculated.", "A measured moment includes the orbital part, which a calculation without spin–orbit coupling leaves out.", "An ordered moment that is measured by neutrons includes the orbital part, and in an antiferromagnet is lowered by zero-point fluctuations of the spins, while a calculated one is the spin within a sphere.", "Measured: band gap 0 eV (hexagonal, metallic, no gap).", "Measured: saturation moment per atom 0.25 μB (hexagonal).", "Measured: volume 19.20 Å³/atom (295 K, diffraction)."], "structure": {"cell": {"a": 6.199, "c": 5.958}, "sites": [["La", "2c", "1/3", "2/3", 0.25], ["Cr", "2a", 0, 0, 0], ["Ge", "6h", 0.8044, 0.6088, 0.25]], "relaxed_in": "r²SCAN", "before_relaxation": {"source": "a measured one from the Crystallography Open Database", "space_group": "P6_3/mmc", "cell": {"a": 6.2, "c": 5.766}, "sites": [["La", "2c", "1/3", "2/3", 0.25], ["Cr", "2a", 0, 0, 0], ["Ge", "6h", 0.8066, 0.6132, 0.25]]}}, "notes_on_the_results": {"notes": ["The formation energy is relative to double hcp La, antiferromagnetic bcc Cr and diamond Ge.", "The relaxed crystal is itself among the listed phases, one from the Materials Project, and the Materials Project or the COD lists a sample in its space group.", "In its magnetic order, a distortion shifts atoms by up to 0.01 Å, which is averaged out in the structure that is given.", "It has no gap, as the valence and conduction bands overlap, by at least 0.32 eV."]}, "run_times": {"relaxation_and_ground_state": ["r²SCAN single point, 8 runs (10 atoms): from 6 s (7×7×7 k-mesh, light settings) to 1.7 min (576 k-points, spin-polarised) on 4 vCPUs (AMD EPYC), summing to 5.5 min.", "r²SCAN single point, 8 runs (spin-polarised): from 12 s (20 atoms, 196 k-points, light settings) to 6.2 min (20 atoms, 168 k-points, light settings) on 16 vCPUs, summing to 11 min.", "r²SCAN relaxation, 6 runs (spin-polarised): from 37 s (10 atoms, 252 k-points, 8 steps) to 6.9 min (20 atoms, 144 k-points, 7 steps) on 16 vCPUs, summing to 16 min.", "r²SCAN single point with band energies, 4 runs (20 atoms, 320 k-points, spin-polarised): from 61 s (bands at 84 k-points) to 4.9 min (bands at 191 k-points) on 16 vCPUs (AMD EPYC), summing to 8.7 min.", "Together these used 9.8 vCPU-hours."]}}